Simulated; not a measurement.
{"material": "amorphous SiO₂/largely crystalline HfO₂ with an oxide layer of C, at 10.9×10¹⁴ cations/cm²", "family": "thinner and thicker dipole layers between amorphous silica and largely crystalline hafnia", "design": {"dopant": "C", "codopant": null, "share": 50, "cations": 12}, "added_cations_1e14_per_cm2": {"C": 10.88}, "method": "Learned potentials made this structure. NEP89 quenched the two films, and PET-MAD relaxed them, and then, with every mass set to 25 u, melted the middle of the stack at 5000 K, held it at 3200 K for 4.5 ps, cooled it to 1400 K in 9 ps and then to 100 K, and relaxed it. r²SCAN at 500 eV (PAW, Γ point, dipole correction) then relaxed it for up to 12 steps, towards 0.12 eV/Å. Atoms tagged 0 stayed where the potentials put them, and those tagged 2 moved as one body. The undoped stacks' and crystalline oxides' values were calculated beforehand in the DFT code, with the same PAW files. A threshold shift is the vacuum step of a blank, which is the same stack with a layer of HfO₂, less this stack's. In trials with C alone, at eight cations a cell, no chain of bonds joined the silica to the hafnia in 12 of 16 cells. The shift of such a cell is that of two separate faces with the oxide between them, and not of a bonded gate stack. About half of the carbon was free CO₂. The blank's layer has as many cations as this one. What HSE06 adds to the blank is taken from a blank with eight. No cell was tested for whether bonds still join the silica to the hafnia.", "check_against_measurements": "At this dose the method failed its check. With La, Al and Y, mean shifts from the blank were 0.37 V off, where predicting no shift gives 0.29, though the three came out in the measured order. From the stack with no layer, which wasn't the check's zero, they were 0.20 V off. The measured values were interpolated or scaled from other doses, and the other elements and quantities are unchecked at this one. No measured shift was compared for C.", "limits": "There is no silicon channel, gate metal or fixed charge, and the layer was put at the interface by hand. The potentials have no explicit long-range electrostatics. PET-MAD's energies favour large dipoles more than r²SCAN's do, so it probably exaggerates differences between layers. The slab's free faces can set its gap. The melt's height is fixed by an assumed volume for each oxide, which the added thickness mostly repeats.", "note": "This is one small glass. Its step scatters from glass to glass by 0.6 to 1.2 V, depending on the layer, so only the mean of many is a prediction. A state's shares are as the DFT code divides it among the atoms, and another division would give other shares.", "zero_of_the_shifts": "The blank only adds HfO₂ to HfO₂, which should shift nothing, yet its vacuum step lies 0.41 ± 0.05 V from that of the stack with no layer, for an unknown cause. So the zero of these shifts is unsure by about that much, and those from the blank were mostly more negative than the measured ones.", "left_out_of_the_mean_because": "the gap was under 0.2 eV", "r2SCAN": {"vacuum_step_hafnia_less_silica_eV": -5.03, "slab_gap_eV": 0.023, "highest_filled_state_shares": {"Si": 0.01, "O": 0.97, "Hf": 0.0, "C": 0.03}, "lowest_empty_state_shares": {"Si": 0.0, "O": 0.43, "Hf": 0.55, "C": 0.01}, "threshold_shift_V": 2.448, "largest_force_left_eV_per_angstrom": 2.146, "dopants": {"C": {"effective_coordination_number": 2.04, "oxygen_bond_angstrom": 1.17, "share_of_its_oxygens_on_Si": 0.04, "share_of_its_oxygens_on_Hf": 0.24}}, "Si_O_Si_bridges": 47, "oxygens_on_one_Si": 2, "O_O_bonds": 0}, "structure_from_the_learned_potentials": {"cell_angstrom": [10.5, 10.5, 32.0], "elements": "Si O O O O O Si O O O O O Si Si O Si O O O Si O O O Si O Si Si Si O O Si Si O Si Si Si O O O Si Si O Si O O Si O O O O O Si O Si O O O O Si O Si O Si O O O O O O O O O O O O O O O Hf Hf O O O O O Hf Hf Hf Hf O O O O O O O Hf O Hf Hf O Hf O Hf Hf O O O O O Hf O O O O O O Hf O O O Hf O O Hf Hf O Hf O O Hf O Hf Hf O Hf O O O O O O Hf Hf C O O O O O O C O O C C O O C O O C O C C O C C O O O O O O C O O C O O", "tags": "110111110011111110000100100001110110001000001000001010101010001011100111111222121221212111212211212222212221112112122112121111122212212211122211111111111111111111111111111111111111", "positions_angstrom": [[9.992, 1.953, 11.59], [2.341, 7.9, 12.338], [5.498, 1.942, 7.669], [5.497, 7.897, 11.786], [8.43, 1.524, 11.824], [3.7, 7.964, 9.733], [2.59, 6.886, 9.29], [2.243, 0.906, 14.684], [8.62, 5.064, 6.57], [3.021, 6.167, 7.876], [3.105, 1.671, 12.306], [7.401, 3.447, 10.416], [4.955, 8.684, 10.47], [7.158, 2.541, 11.756], [2.434, 7.169, 15.679], [7.987, 5.024, 13.123], [5.972, 5.538, 10.898], [2.45, 4.68, 5.667], [6.457, 4.384, 7.898], [3.416, 8.642, 6.131], [3.221, 0.674, 7.309], [8.131, 5.773, 9.165], [1.993, 8.897, 6.927], [6.089, 3.212, 6.847], [9.42, 4.903, 13.945], [8.752, 9.887, 7.192], [2.376, 6.126, 6.361], [6.188, 8.374, 7.682], [5.011, 3.895, 5.844], [3.845, 1.748, 9.788], [2.521, 6.267, 12.138], [4.269, 1.211, 11.271], [9.232, 0.253, 5.892], [7.482, 5.072, 10.464], [0.299, 4.311, 13.169], [0.744, 7.982, 7.453], [3.233, 3.182, 7.662], [9.786, 8.64, 7.364], [1.135, 7.563, 8.973], [7.53, 5.58, 7.686], [8.826, 3.444, 6.471], [0.48, 1.343, 7.51], [0.002, 1.269, 5.95], [3.533, 9.895, 5.1], [2.433, 5.885, 10.552], [3.462, 3.5, 6.063], [7.404, 2.807, 5.999], [4.726, 8.61, 7.064], [8.807, 0.345, 8.511], [3.287, 2.171, 5.156], [6.68, 6.03, 13.453], [3.953, 1.818, 8.211], [0.494, 1.15, 12.556], [2.821, 0.724, 5.703], [1.291, 5.55, 12.876], [9.991, 2.781, 5.543], [5.704, 1.851, 11.726], [9.069, 2.975, 8.013], [5.548, 6.347, 12.256], [6.768, 6.92, 7.263], [9.789, 1.638, 8.57], [0.836, 6.633, 6.523], [1.816, 1.69, 13.385], [7.237, 9.408, 7.018], [4.548, 10.137, 11.024], [10.379, 1.779, 10.034], [10.194, 3.55, 11.868], [3.229, 7.18, 5.45], [1.272, 0.677, 5.189], [8.443, 5.564, 11.665], [7.279, 3.55, 13.049], [6.096, 8.669, 9.285], [0.958, 5.372, 23.016], [8.947, 5.299, 23.176], [8.985, 1.852, 23.229], [10.06, 5.346, 26.851], [2.003, 5.352, 26.89], [7.571, 3.604, 25.082], [2.468, 1.836, 21.529], [0.855, 0.096, 26.47], [9.044, 0.17, 21.271], [10.097, 3.595, 24.893], [2.004, 8.845, 26.89], [6.548, 0.15, 21.18], [4.804, 5.358, 26.832], [10.404, 0.115, 22.788], [3.435, 8.85, 25.355], [10.418, 3.561, 22.783], [2.388, 5.335, 21.573], [3.726, 7.126, 21.237], [4.806, 1.857, 26.833], [0.966, 8.821, 23.077], [10.097, 7.098, 24.894], [4.846, 7.102, 24.873], [1.044, 1.829, 23.005], [6.223, 8.65, 22.612], [8.688, 5.353, 25.378], [8.667, 7.073, 21.264], [8.687, 1.854, 25.377], [0.855, 7.098, 26.472], [7.573, 7.105, 25.082], [6.096, 0.106, 26.465], [4.804, 8.855, 26.829], [2.386, 8.851, 21.648], [0.856, 3.597, 26.472], [2.317, 0.098, 25.072], [4.844, 3.601, 24.877], [3.738, 0.056, 21.266], [7.714, 9.153, 13.692], [3.69, 5.328, 23.193], [6.097, 3.604, 26.465], [9.059, 3.517, 21.246], [3.703, 8.862, 23.226], [7.244, 5.355, 26.895], [6.242, 1.838, 23.028], [2.319, 3.601, 25.075], [10.06, 8.854, 26.849], [7.844, 9.02, 21.442], [5.361, 1.193, 15.406], [2.006, 1.847, 26.89], [6.564, 3.503, 21.168], [6.097, 7.105, 26.462], [6.206, 5.541, 22.556], [1.199, 7.128, 21.215], [4.941, 7.095, 22.827], [7.861, 5.145, 21.486], [1.275, 0.043, 21.212], [3.436, 1.85, 25.358], [7.247, 1.857, 26.9], [7.569, 0.107, 25.083], [5.102, 3.582, 22.687], [7.244, 8.857, 26.896], [3.435, 5.353, 25.357], [5.111, 0.089, 22.71], [2.316, 7.1, 25.07], [8.687, 8.856, 25.376], [8.94, 8.879, 23.145], [0.035, 4.998, 17.967], [3.737, 1.852, 23.151], [4.844, 0.104, 24.876], [10.064, 1.847, 26.846], [10.095, 0.094, 24.891], [10.288, 7.093, 22.746], [7.71, 1.83, 21.628], [10.106, 4.211, 17.221], [7.276, 1.568, 18.918], [4.527, 5.651, 18.01], [4.022, 5.931, 12.698], [7.556, 5.36, 19.175], [1.584, 9.586, 11.098], [5.002, 1.513, 18.47], [5.244, 8.429, 19.279], [6.252, 8.062, 19.74], [8.668, 8.995, 19.092], [2.727, 8.243, 16.017], [6.741, 7.288, 16.292], [1.293, 3.219, 13.862], [0.53, 0.993, 17.751], [9.762, 8.809, 18.722], [2.216, 1.767, 19.142], [1.295, 3.601, 21.237], [4.772, 2.186, 15.516], [4.249, 8.773, 18.824], [1.377, 1.365, 18.427], [3.54, 5.496, 18.579], [6.816, 4.071, 17.399], [1.294, 8.637, 11.837], [7.183, 4.709, 18.274], [0.343, 8.616, 18.388], [5.677, 7.692, 16.091], [9.643, 8.898, 14.953], [4.25, 3.209, 15.693], [3.751, 3.605, 21.232], [7.794, 6.881, 16.574], [8.7, 9.034, 14.287], [0.137, 8.327, 12.146], [3.028, 9.288, 16.411], [6.134, 1.529, 18.678], [9.638, 3.408, 16.536], [2.558, 5.354, 19.19]]}, "structure_after_r2SCAN": {"cell_angstrom": [10.5, 10.5, 32.0], "elements": "Si O O O O O Si O O O O O Si Si O Si O O O Si O O O Si O Si Si Si O O Si Si O Si Si Si O O O Si Si O Si O O Si O O O O O Si O Si O O O O Si O Si O Si O O O O O O O O O O O O O O O Hf Hf O O O O O Hf Hf Hf Hf O O O O O O O Hf O Hf Hf O Hf O Hf Hf O O O O O Hf O O O O O O Hf O O O Hf O O Hf Hf O Hf O O Hf O Hf Hf O Hf O O O O O O Hf Hf C O O O O O O C O O C C O O C O O C O C C O C C O O O O O O C O O C O O", "tags": "110111110011111110000100100001110110001000001000001010101010001011100111111222121221212111212211212222212221112112122112121111122212212211122211111111111111111111111111111111111111", "positions_angstrom": [[10.083, 1.709, 11.589], [2.545, 7.556, 12.586], [5.498, 1.942, 7.669], [5.53, 7.674, 11.732], [8.511, 1.276, 11.811], [3.694, 7.94, 9.754], [2.583, 6.877, 9.278], [2.337, 0.712, 14.741], [8.62, 5.064, 6.57], [3.021, 6.167, 7.876], [3.2, 1.525, 12.349], [7.595, 3.255, 10.375], [4.986, 8.578, 10.471], [7.281, 2.34, 11.696], [2.491, 6.205, 15.216], [8.132, 4.815, 13.045], [6.117, 5.309, 10.814], [2.45, 4.68, 5.667], [6.457, 4.384, 7.898], [3.416, 8.642, 6.131], [3.221, 0.674, 7.309], [8.22, 5.698, 9.137], [1.993, 8.897, 6.927], [6.089, 3.212, 6.847], [9.521, 4.712, 13.95], [8.752, 9.887, 7.192], [2.376, 6.126, 6.361], [6.188, 8.374, 7.682], [5.011, 3.895, 5.844], [3.885, 1.648, 9.799], [2.648, 6.01, 12.093], [4.34, 1.096, 11.267], [9.232, 0.253, 5.892], [7.636, 4.883, 10.384], [0.399, 4.065, 13.17], [0.744, 7.982, 7.453], [3.233, 3.182, 7.662], [9.786, 8.64, 7.364], [1.132, 7.553, 8.979], [7.53, 5.58, 7.686], [8.826, 3.444, 6.471], [0.48, 1.343, 7.51], [0.002, 1.269, 5.95], [3.533, 9.895, 5.1], [2.487, 5.811, 10.499], [3.462, 3.5, 6.063], [7.404, 2.807, 5.999], [4.726, 8.61, 7.064], [8.807, 0.345, 8.511], [3.287, 2.171, 5.156], [6.785, 5.806, 13.334], [3.953, 1.818, 8.211], [0.605, 0.934, 12.558], [2.821, 0.724, 5.703], [1.414, 5.23, 12.76], [9.991, 2.781, 5.543], [5.784, 1.758, 11.695], [9.069, 2.975, 8.013], [5.631, 6.112, 12.13], [6.768, 6.92, 7.263], [9.789, 1.638, 8.57], [0.836, 6.633, 6.523], [1.917, 1.457, 13.421], [7.237, 9.408, 7.018], [4.665, 10.024, 11.091], [10.438, 1.672, 10.026], [10.227, 3.297, 11.928], [3.229, 7.18, 5.45], [1.272, 0.677, 5.189], [8.591, 5.367, 11.607], [7.44, 3.345, 12.994], [6.12, 8.602, 9.296], [1.262, 4.122, 21.573], [9.236, 4.039, 21.773], [9.292, 0.598, 21.818], [10.368, 4.083, 25.414], [2.31, 4.089, 25.453], [7.878, 2.34, 23.645], [2.768, 0.593, 20.066], [1.162, -1.167, 25.034], [9.35, -1.065, 19.848], [10.405, 2.332, 23.456], [2.312, 7.582, 25.453], [6.86, -1.08, 19.75], [5.112, 4.095, 25.395], [10.712, -1.147, 21.335], [3.743, 7.587, 23.918], [10.725, 2.321, 21.339], [2.681, 4.081, 20.108], [4.029, 5.848, 19.814], [5.114, 0.594, 25.396], [1.284, 7.571, 21.646], [10.404, 5.834, 23.457], [5.153, 5.839, 23.436], [1.341, 0.571, 21.558], [6.518, 7.413, 21.197], [8.996, 4.09, 23.941], [8.927, 5.816, 19.864], [8.995, 0.59, 23.941], [1.163, 5.835, 25.035], [7.881, 5.842, 23.645], [6.403, -1.157, 25.028], [5.112, 7.592, 25.392], [2.67, 7.592, 20.185], [1.164, 2.334, 25.036], [2.624, -1.165, 23.635], [5.152, 2.338, 23.44], [4.052, -1.183, 19.875], [8.268, 8.777, 13.659], [3.979, 4.079, 21.77], [6.405, 2.341, 25.028], [9.363, 2.283, 19.84], [3.985, 7.585, 21.794], [7.552, 4.092, 25.458], [6.538, 0.588, 21.604], [2.627, 2.338, 23.638], [10.368, 7.591, 25.413], [8.152, 7.778, 19.988], [4.9, 0.461, 14.806], [2.314, 0.584, 25.453], [6.853, 2.266, 19.777], [6.405, 5.842, 25.025], [6.504, 4.296, 21.154], [1.497, 5.866, 19.795], [5.247, 5.851, 21.382], [8.149, 3.894, 20.046], [1.586, -1.204, 19.77], [3.744, 0.587, 23.921], [7.555, 0.594, 25.463], [7.877, -1.156, 23.646], [5.397, 2.343, 21.248], [7.552, 7.594, 25.459], [3.743, 4.09, 23.921], [5.432, -1.16, 21.269], [2.624, 5.837, 23.634], [8.995, 7.593, 23.939], [9.227, 7.638, 21.749], [-0.214, 2.641, 16.671], [4.024, 0.615, 21.727], [5.151, -1.16, 23.44], [10.372, 0.584, 25.409], [10.403, -1.169, 23.454], [10.555, 5.854, 21.28], [8.03, 0.595, 20.203], [9.912, 1.925, 15.816], [7.958, 0.628, 17.799], [4.751, 4.793, 16.616], [4.157, 5.579, 12.589], [7.869, 4.225, 17.815], [1.769, 9.298, 11.441], [5.753, 0.253, 17.17], [5.353, 7.323, 18.035], [6.413, 6.964, 18.385], [8.971, 7.689, 17.796], [2.666, 7.344, 15.347], [6.699, 6.822, 15.373], [1.31, 2.968, 13.943], [0.734, -0.291, 16.734], [10.096, 7.467, 17.536], [2.636, 0.613, 17.711], [1.594, 2.345, 19.808], [4.276, 1.387, 15.116], [4.299, 7.655, 17.715], [1.716, 0.198, 17.088], [3.783, 4.43, 17.122], [7.229, 3.102, 15.89], [1.481, 8.426, 12.257], [7.553, 3.662, 16.827], [0.701, 7.219, 17.385], [5.724, 7.436, 15.208], [9.896, 8.38, 15.269], [4.054, 2.461, 15.5], [4.059, 2.357, 19.809], [7.658, 6.294, 15.796], [9.13, 8.581, 14.405], [0.41, 8.203, 12.821], [2.855, 8.456, 15.58], [6.842, 0.436, 17.464], [9.447, 1.211, 15.026], [2.825, 4.118, 17.734]]}, "run_times": ["melt and quench of 2 cells with the learned potential PET-MAD, 64 runs (180 atoms): 2,877 to 6,051 s each on 4 vCPUs (AMD EPYC, Intel Xeon).", "r²SCAN relaxation, 117 runs (180 atoms): 285 to 1,718 s each on 16 vCPUs (AMD EPYC, Intel Xeon).", "HSE06 single point, 3 runs (180 atoms): 545 to 676 s each on 16 vCPUs (AMD EPYC).", "r²SCAN relaxation, 4 runs (180 atoms): 902 to 1,943 s each on 16 vCPUs (AMD EPYC, Intel Xeon)."]}